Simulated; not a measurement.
{"formula": "ZrTiSnC", "space_group": "P-3m1", "property": "Bader charges", "method": {"name": "r²SCAN, with Bader's analysis of the density", "program": "our DFT code", "known_error": "In our tests on over 100 crystals, our DFT code's and VASP's mean charges of an element differed by 0.01 e in the median, and by about 0.3 e at most, in perchlorates, where our DFT code's match a calculation with all the electrons."}, "notes": ["A Bader charge is not an oxidation state: in a salt it's usually smaller, and in an alloy it also counts how the atoms share the space.", "Our own script averages the atoms' charges, and gives any maximum of the density on a bond between two like atoms of a non-metal or metalloid to those atoms.", "Electrons between the atoms, as in an electride, count as an atom's unless the density has a maximum there.", "The values leave out spin–orbit coupling."], "values": {"mean_charges_e": {"Zr": 1.55, "Ti": 1.5, "Sn": -0.91, "C": -2.14}, "mean_basin_volumes_Å3": {"Zr": 14.0, "Ti": 10.2, "Sn": 27.4, "C": 14.4}}, "structure": {"cell": {"a": 3.262, "c": 14.303}, "sites": [["Zr", "2d", "1/3", "2/3", 0.0905], ["Ti", "2d", "1/3", "2/3", 0.4242], ["Sn", "2d", "1/3", "2/3", 0.7365], ["C", "1a", 0, 0, 0], ["C", "1b", 0, 0, 0.5]], "relaxed_in": "r²SCAN", "starting_structure": "a calculated one from the Open Quantum Materials Database"}, "ground_state": {"method": "r²SCAN", "program": "our DFT code", "energy_above_hull_meV_per_atom": 30, "magnetic_order": "none"}, "run_times": {"this_property": ["Our DFT code, r²SCAN single point with Bader charges (8 atoms, 900 k-points): 26 s on 4 vCPUs (AMD EPYC)."]}}